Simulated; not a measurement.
{"formula": "Sc4ZrIr5", "space_group": "P4/mmm", "property": "Bader charges", "method": {"name": "r²SCAN, with Bader's analysis of the density", "program": "our DFT code", "known_error": "In our tests on over 100 crystals, our DFT code's and VASP's mean charges of an element differed by 0.01 e in the median, and by about 0.3 e at most, in perchlorates, where our DFT code's match a calculation with all the electrons."}, "notes": ["A Bader charge is not an oxidation state: in a salt it's usually smaller, and in an alloy it also counts how the atoms share the space.", "Our own script averages the atoms' charges, and gives any maximum of the density on a bond between two like atoms of a non-metal or metalloid to those atoms.", "Electrons between the atoms, as in an electride, count as an atom's unless the density has a maximum there.", "The values leave out spin–orbit coupling."], "values": {"mean_charges_e": {"Sc": 1.63, "Zr": 1.75, "Ir": -1.66}, "mean_basin_volumes_Å3": {"Sc": 9.5, "Zr": 12.3, "Ir": 23.6}}, "structure": {"cell": {"a": 3.16, "c": 16.875}, "sites": [["Sc", "2g", 0, 0, 0.206], ["Sc", "2g", 0, 0, 0.4021], ["Zr", "1a", 0, 0, 0], ["Ir", "1d", 0.5, 0.5, 0.5], ["Ir", "2h", 0.5, 0.5, 0.1031], ["Ir", "2h", 0.5, 0.5, 0.3031]], "relaxed_in": "r²SCAN", "starting_structure": "a calculated one from the Alexandria database"}, "ground_state": {"method": "r²SCAN", "program": "our DFT code", "energy_above_hull_meV_per_atom": 22, "magnetic_order": "none"}, "run_times": {"this_property": ["Our DFT code, r²SCAN single point with Bader charges (10 atoms, 484 k-points): 24 s on 4 vCPUs (AMD EPYC)."]}}